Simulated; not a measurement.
{"formula": "KLiMnI4", "space_group": "I-4", "property": "refractive index and optical absorption", "method": {"name": "r²SCAN+U+rVV10 by independent particles, moved to HSE06's gap, without excitons, local fields, phonons or spin–orbit coupling", "program": "dft", "known_error": "We have no test on magnets, and in our tests on 54 other crystals with direct gaps over 1.2 eV, it missed the refractive index measured below the gap by 3% on average."}, "notes": ["In a magnet one shift for all transitions is crude, and those within an ion's own shell, which colour many such crystals, are missing. If p, d or f levels of I form a band edge, spin–orbit coupling mixes them, which can brighten a weak or forbidden transition, though not one that parity forbids, and can shrink the spread between polarisations.", "Spin–orbit coupling, which is left out, narrows the band gap by an estimated 0.16 eV, and may move the onsets by as much.", "The onsets share the error of HSE06's gap. We have no test on such salts of divalent manganese, and in our tests on ten ionic halides without moments, to which it gave 4 to 6 eV, HSE06 was 1.1 to 2.6 eV narrower than the measured band gap.", "The remaining notes are on the crystal's structure and ground state.", "In our tests on five chlorides and bromides, the gap in r²SCAN with a U was up to 1.5 eV too narrow.", "With spin–orbit coupling a gap in r²SCAN+U+rVV10 is usually too narrow, so it needn't be nearer the real one than the gap without.", "r²SCAN+U+rVV10 can choose the wrong magnetic order, or give one to a crystal that really has none."], "caution": "Some of these results are doubtful; see the notes after them.", "values": {"refractive_index_at_long_wavelengths": 1.86, "electronic_permittivity": 3.45, "refractive_index_at_589_nm": 1.91, "refractive_index_at_589_nm_by_polarisation": {"across c": 1.95, "along c": 1.84}, "birefringence_at_long_wavelengths": 0.096, "birefringence_at_589_nm": 0.109, "abbe_number": 22, "onset_of_direct_absorption_at_1_per_μm_eV": 4.12, "onset_above_band_gap_eV": 0.08, "onset_of_direct_absorption_at_10_per_μm_eV": 4.78, "direct_absorption_at_589_nm_per_μm": 0, "efficiency_of_an_ideal_solar_cell_0.5_μm_thick_by_direct_absorption_percent": 0.0}, "structure": {"cell": {"a": 7.753, "c": 9.063}, "sites": [["K", "2a", 0, 0, 0], ["Li", "2b", 0, 0, 0.5], ["Mn", "2c", 0, 0.5, 0.25], ["I", "8g", 0.1984, 0.2254, 0.3436]], "relaxed_in": "r²SCAN+U+rVV10 (U = 1.7 eV on Mn)", "starting_structure": "a calculated one from the Alexandria database"}, "ground_state": {"method": "r²SCAN+U+rVV10", "program": "dft", "energy_above_hull_meV_per_atom": 58, "magnetic_order": "antiferromagnetic"}, "notes_on_the_results": {"notes": ["Every transition is moved up by 0.61 eV, which makes the least direct gap 4.06 eV, as in HSE06. That is also its band gap, to within 0.02 eV.", "The transition across r²SCAN+U+rVV10's least direct gap is weak: its Kane energy 2|p|²/m is 0.52 eV, as a mean over polarisations (0.00 across c and 1.6 along c). The first transition at that point whose mean Kane energy is 1 eV or more lies 0.47 eV higher.", "Some polarisation reaches 1 per μm at 4.07 eV, and at 4.35 eV all of them do, a spread of 0.28 eV. By axis, it is first reached at 4.19 eV across c and 4.07 eV along c.", "Up to 11 eV, the mean ε₂, smoothed by 0.1 eV, has peaks of 2.5 at 5.1 eV and 6.6 at 7.7 eV.", "The order of its spins splits polarisations that the given structure makes alike, so the spread of the onsets is unsure, and the birefringence may owe something to that order.", "The remaining notes are on the crystal's structure and ground state.", "The crystal's relaxation moved far from the starting structure.", "The spins lie 7.1 Å or more apart and hardly couple, so they would be paramagnetic at all but the lowest temperatures."]}, "run_times": {"this_property": ["HSE06 single point with band energies (14 atoms, 16 k-points, bands at 4 k-points, spin-polarised): 56 s on 16 vCPUs (Intel Xeon).", "r²SCAN+U+rVV10 single point with independent-particle optics (14 atoms, 72 k-points, 36-point k-mesh for the optics, 197 bands, k·p interpolation between the k-points, spin-polarised): 1.7 min on 16 vCPUs (Intel Xeon).", "r²SCAN+U+rVV10 single point with independent-particle optics (14 atoms, 72 k-points, 1 k-point for the optics, 46 empty bands, spin-polarised): 54 s on 16 vCPUs (Intel Xeon).", "Together these used 57 vCPU-minutes."]}}